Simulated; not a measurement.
{"formula": "Ba2RhH5", "space_group": "I4mm", "property": "relaxed structure and formation energy", "method": {"name": "r²SCAN", "program": "dft", "known_error": "On compounds other than oxides and halides in our tests, it missed measured formation enthalpies by 0.06 eV per atom and volumes by 1.6% on average. Its competing phases and elements may have used any of our builds. Put on one zero, their energies agreed within 0.13 meV per atom in nine of ten, but about one magnetic run in fifty ended in another state."}, "notes": ["A learned potential took the relaxation's first steps, and DFT finished it. No distortion of lower symmetry was looked for, except any that an order of spins or orbitals brings, so the crystal may be unstable against one.", "The hull is built from a list of measured and predicted phases of these elements, in the same method. Most of those were relaxed by a learned potential and then loosely by DFT, which in a few left the potential's cell as it was.", "In our tests the cohesive energies of 22 transition metals missed by 0.4 eV per atom on average, and a compound carries its elements' errors in proportion.", "The formation energy leaves out zero-point energy, which matters with so much hydrogen.", "A label such as H1 counts that element's sites, in the structure's order.", "The formation energy is relative to bcc Ba, fcc Rh and H₂ molecules.", "Our list of phases has no other structure of this formula, so none was compared."], "caution": "Some of these results are doubtful; see the notes after them.", "values": {"formation_energy_eV_per_atom": -0.639, "energy_above_hull_meV_per_atom": 0, "cohesive_energy_eV_per_atom": 3.29, "band_gap_eV": 0.53, "gap_is_direct": true, "least_direct_gap_eV": 0.53, "density_g_per_cm3": 4.9, "volume_Å3_per_atom": 16.21, "magnetic_order": "none", "dimensions_of_bonding": 3, "is_polar": true, "nearest_neighbours_Å": {"Rh–H": 1.68, "Ba–H": 2.82}, "neighbours": {"Ba": "10 H (2 at 2.82, 4 at 2.86 and 4 at 2.88 Å)", "Rh": "5 H (4 at 1.68 and 1 at 1.83 Å) [RhH₅ square pyramid]", "H1": "1 Rh at 1.83 Å and 4 Ba at 2.82 Å", "H2": "1 Rh at 1.68 Å and 4 Ba (2 at 2.86 and 2 at 2.88 Å)"}, "shortest_distances_of_other_pairs_Å": {"Ba–Rh": 3.44, "Ba–Ba": 3.98}, "lowest_mixture_of_other_formulas": [{"formula": "Ba2RhH6", "space_group": "Fm-3m", "share_of_atoms": 0.562, "formation_energy_eV_per_atom": -0.648, "structure_is_from": "Alexandria"}, {"formula": "Ba2RhH4", "space_group": "I4/mmm", "share_of_atoms": 0.438, "formation_energy_eV_per_atom": -0.625, "structure_is_from": "Alexandria"}], "energy_above_that_mixture_meV_per_atom": -1}, "structure": {"cell": {"a": 5.635, "c": 8.169}, "sites": [["Ba", "4b", 0, 0.5, 0], ["Rh", "2a", 0, 0, 0.2416], ["H", "2a", 0, 0, 0.017], ["H", "8c", 0.2108, 0.2108, 0.2524]], "relaxed_in": "r²SCAN", "before_relaxation": {"source": "a calculated one, made by putting other elements into a structure from the Materials Project or the Crystallography Open Database and relaxing it with the learned potential PET-OMat", "space_group": "I4mm", "cell": {"a": 5.662, "c": 8.257}, "sites": [["Ba", "4b", 0, 0.5, 0], ["Rh", "2a", 0, 0, 0.2426], ["H", "2a", 0, 0, 0.0254], ["H", "8c", 0.2109, 0.2109, 0.2549]]}}, "notes_on_the_results": {"notes": ["With a gap as narrow as this crystal's, r²SCAN can put the wrong valley lowest, as it does in Ge.", "Through its 10 H, Ba shares faces with 6 Ba and 2 Rh, edges with 2 Rh, and corners with 10 Ba. Through its 5 H, Rh shares faces with 4 Ba, and edges with 4 Ba.", "The relaxed crystal is itself among the listed phases, one built by analogy with a form of Sr₂RhH₅.", "No moments survive from a start with parallel spins.", "The band gap is direct, at the zone-boundary point k = (0.5, 0.5, 0.5). Here k is in the reciprocal axes of the conventional cell.", "At its size, the gap in r²SCAN is typically 20 to 40% too narrow, by our tests, and can be under half the real one."]}, "run_times": {"relaxation_and_ground_state": ["r²SCAN single point, 3 runs (8 atoms): from 6 s (7×7×7 k-mesh) to 8 s (75 k-points, spin-polarised) on 4 vCPUs (AMD EPYC), summing to 21 s.", "r²SCAN relaxation (8 atoms, 5×5×5 k-mesh, 5 steps): 7 s on 4 vCPUs (AMD EPYC).", "r²SCAN single point with band energies, 2 runs (8 atoms, 200 k-points): 5 s (bands at 16 k-points) and 16 s (bands at 107 k-points) on 4 vCPUs (AMD EPYC).", "Together these used 3.3 vCPU-minutes."]}}